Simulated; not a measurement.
{"formula": "Y2Mg3Co2", "space_group": "Cmmm", "property": "relaxed structure and formation energy", "method": {"name": "r²SCAN", "program": "dft", "known_error": "On magnetic metals in our tests, it missed measured formation enthalpies by 0.08 eV per atom and volumes by 2% on average. Its competing phases and elements may have used any of our builds. Put on one zero, their energies agreed within 0.13 meV per atom in nine of ten, but about one magnetic run in fifty ended in another state."}, "notes": ["A learned potential took the relaxation's first steps, and DFT finished it. No distortion of lower symmetry was looked for, except any that an order of spins or orbitals brings, so the crystal may be unstable against one.", "The hull is built from a list of measured and predicted phases of these elements, in the same method. Most of those were relaxed by a learned potential and then loosely by DFT, which in a few left the potential's cell as it was.", "In our tests the cohesive energies of 22 transition metals missed by 0.4 eV per atom on average, and a compound carries its elements' errors in proportion.", "The states at the Fermi level are averaged over about 0.1 eV.", "A label such as Mg1 counts that element's sites, in the structure's order.", "The formation energy is relative to hcp Y (ferromagnetic in r²SCAN, unlike the real metal; the moments lower that metal by about 40 meV per Y atom), hcp Mg and ferromagnetic fcc Co (lower in r²SCAN than its usual form).", "Our list of phases has no other structure of this formula, so none was compared.", "r²SCAN puts the magnetic metals Cr, Fe and Co too low in energy beside many of their compounds, so one that has been made can seem unstable, most of all where that element is among its competing phases. In our tests, the formation energies of CoSb, Co₂P, Zr₂Co, HfCo₂, FeGe, FeSi and Cr₃Si lay about 0.1 to 0.2 eV per atom above measured ones, but those of Pt's alloys with Cr or Fe (CrPt₃, FePt, FePt₃ and Fe₃Pt) lay about as far below.", "r²SCAN can give a metal moments that are too large, or that the real one lacks, and can choose the wrong order."], "values": {"formation_energy_eV_per_atom": -0.09, "energy_above_hull_meV_per_atom": 28, "cohesive_energy_eV_per_atom": 3.35, "band_gap_eV": 0.0, "states_at_fermi_level_per_eV_per_atom": 0.42, "unenhanced_sommerfeld_coefficient_mJ_per_K2_per_mol_of_atoms": 0.98, "density_g_per_cm3": 3.93, "volume_Å3_per_atom": 22.24, "magnetic_order": "antiferromagnetic", "kind_of_order_is_decided_in_this_method": true, "net_moment_μB_per_formula_unit": 0.0, "dimensions_of_bonding": 3, "is_polar": false, "nearest_neighbours_Å": {"Co–Co": 2.22, "Y–Co": 2.9, "Mg–Co": 2.99, "Mg–Mg": 3.2}, "neighbours": {"Y": "6 Co (4 at 2.90 and 2 at 2.91 Å), 5 Mg (4 at 3.38 and 1 at 3.68 Å) and 2 Y at 3.66 Å", "Mg1": "8 Mg at 3.20 Å and 2 Y at 3.68 Å", "Mg2": "1 Co at 2.99 Å, 5 Mg (4 at 3.20 and 1 at 3.37 Å) and 4 Y at 3.38 Å", "Co": "2 Co at 2.22 Å (117° apart), 6 Y (4 at 2.90 and 2 at 2.91 Å) and 1 Mg at 2.99 Å"}, "lowest_mixture_of_other_formulas": [{"formula": "Y3Co8", "space_group": "Im-3m", "share_of_atoms": 0.393, "formation_energy_eV_per_atom": -0.14, "structure_is_by_analogy": true}, {"formula": "YMg2", "space_group": "P6_3/mmc", "share_of_atoms": 0.321, "formation_energy_eV_per_atom": -0.108, "structure_is_from": "the Materials Project"}, {"formula": "YMg3", "space_group": "Fm-3m", "share_of_atoms": 0.286, "formation_energy_eV_per_atom": -0.097, "structure_is_from": "the Materials Project"}], "energy_above_that_mixture_meV_per_atom": 28}, "structure": {"cell": {"a": 3.776, "b": 21.009, "c": 3.925}, "sites": [["Y", "4i", 0, 0.1753, 0], ["Mg", "2a", 0, 0, 0], ["Mg", "4j", 0, 0.4199, 0.5], ["Co", "4j", 0, 0.2777, 0.5]], "relaxed_in": "r²SCAN", "before_relaxation": {"source": "a calculated one from the Alexandria database", "space_group": "Cmmm", "cell": {"a": 3.803, "b": 20.792, "c": 3.864}, "sites": [["Y", "4i", 0, 0.1756, 0], ["Mg", "2a", 0, 0, 0], ["Mg", "4j", 0, 0.4194, 0.5], ["Co", "4j", 0, 0.2802, 0.5]]}}, "notes_on_the_results": {"notes": ["The relaxed crystal is itself among the listed phases, one from Alexandria."]}, "run_times": {"relaxation_and_ground_state": ["The learned potential PET-OMat, first guess at the structure, which DFT may not use (7 atoms): 8 s on 4 vCPUs (AMD EPYC).", "r²SCAN single point, 8 runs: from 5 s (7 atoms, 200 k-points, light settings) to 27 s (14 atoms, 100 k-points, spin-polarised, light settings) on 4 vCPUs (AMD EPYC), summing to 1.8 min.", "r²SCAN single point, 12 runs (spin-polarised): from 11 s (14 atoms, 100 k-points, light settings) to 31 s (28 atoms, 80 k-points, light settings) on 16 vCPUs, summing to 3.5 min.", "r²SCAN relaxation, 4 runs (spin-polarised): from 16 s (7 atoms, 240 k-points, 6 steps) to 40 s (14 atoms, 320 k-points, 5 steps) on 16 vCPUs, summing to 1.7 min.", "r²SCAN single point with band energies (14 atoms, 320 k-points, bands at 152 k-points, spin-polarised): 47 s on 16 vCPUs (AMD EPYC).", "Together these used 1.7 vCPU-hours."]}}